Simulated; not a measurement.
{"formula": "La5Se5S2", "space_group": "C2/m", "property": "Bader charges", "method": {"name": "r²SCAN+rVV10, with Bader's analysis of the density", "program": "our DFT code", "known_error": "In our tests on over 100 crystals, our DFT code's and VASP's mean charges of an element differed by 0.01 e in the median, and by about 0.3 e at most, in perchlorates, where our DFT code's match a calculation with all the electrons."}, "notes": ["Sites are numbered by element in the order of the structure's list, and are given only where an element's atoms differ by 0.05 e or more.", "A Bader charge is not an oxidation state: in a salt it's usually smaller, and in an alloy it also counts how the atoms share the space.", "Our own script averages the atoms' charges, and gives any maximum of the density on a bond between two like atoms of a non-metal or metalloid to those atoms.", "Electrons between the atoms, as in an electride, count as an atom's unless the density has a maximum there."], "structure": {"cell": {"a": 14.042, "b": 4.177, "c": 12.331, "beta": 106.31}, "sites": [["La", "2a", 0, 0, 0], ["La", "4i", 0.1103, 0, 0.4141], ["La", "4i", 0.3104, 0, 0.194], ["Se", "2d", 0, 0.5, 0.5], ["Se", "4i", 0.2584, 0, 0.6492], ["Se", "4i", 0.3389, 0, 0.9482], ["S", "4i", 0.044, 0, 0.7887]], "relaxed_in": "r²SCAN+rVV10", "starting_structure": "a calculated one from the Alexandria database"}, "values": {"mean_charges_e": {"La": 1.82, "Se": -1.3, "S": -1.31}, "charges_of_unlike_sites_e": {"La1": 1.81, "La2": 1.78, "La3": 1.86}, "mean_basin_volumes_Å3": {"La": 22.2, "Se": 34.5, "S": 31.7}}, "ground_state": {"method": "r²SCAN+rVV10", "program": "our DFT code", "energy_above_hull_meV_per_atom": 29, "magnetic_order": "none"}, "run_times": {"this_property": ["Our DFT code, r²SCAN+rVV10 single point with Bader charges (12 atoms, 288 k-points): 30 s on 16 vCPUs (AMD EPYC)."]}}